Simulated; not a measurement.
{"formula": "BiTiS2", "space_group": "P2/c", "property": "band gap", "method": {"name": "HSE06, without phonons or spin–orbit coupling", "program": "dft", "known_error": "In our tests HSE06 closed several narrow gaps, of up to 0.3 eV, and an optical one of 0.75 eV. A zero can also be false where the real crystal has a lower symmetry."}, "notes": ["The calculation keeps the crystal's symmetry, so it could miss a gap that needs orbitals or charges to order, or atoms to pair."], "values": {"band_gap_eV": 0.0, "band_gap_with_spin_orbit_eV": null}, "structure": {"cell": {"a": 8.785, "b": 3.442, "c": 5.996, "beta": 103.54}, "sites": [["Bi", "2e", 0, 0.1925, 0.25], ["Ti", "2f", 0.5, 0.7485, 0.25], ["S", "4g", 0.3338, 0.2463, 0.3601]], "relaxed_in": "r²SCAN", "starting_structure": "a calculated one from the Alexandria database"}, "ground_state": {"method": "r²SCAN", "program": "dft", "energy_above_hull_meV_per_atom": 33, "band_gap_eV": 0.0, "band_gap_with_spin_orbit_eV": 0.0, "magnetic_order": "none"}, "notes_on_the_results": {"notes": ["HSE06 with spin–orbit coupling wasn't run, since so plain a metal would have no gap with it either."]}, "run_times": {"this_property": ["HSE06 single point with band energies (8 atoms, 96 k-points, bands at 8 k-points): 26 s on 16 vCPUs (AMD EPYC).", "HSE06 single point (8 atoms, 96 k-points): 21 s on 16 vCPUs (AMD EPYC).", "Together these used 13 vCPU-minutes."]}}